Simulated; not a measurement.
{"film": "amorphous InGaZnO₄ of low density (4.75 g/cm³)", "defect": "one Cl in place of an O", "series": "Cl atoms in place of O in amorphous InGaZnO₄ of low density (4.75 g/cm³), from site to site", "method": "Plane-wave PAW DFT in our DFT code, at the one k-point (¼, ¼, ¼) and at the film's own fixed lattice. r²SCAN found the structures, with the middle of a smooth cutoff at 330 eV in the searches and then at 540 eV. HSE06, DD-PBE0 and HISS are single points at those structures, at 510 eV. DD-PBE0 has 1/ε∞ = 0.337 of exact exchange, by the film's calculated ε∞, and HISS is a double range-separated hybrid. An even number of electrons was relaxed without spin, and then tested for a lower magnetic state in r²SCAN, but not in the hybrids. \"HSE06, relaxed\" is no single point, but has each structure converged again in HSE06. At each charge DFT relaxed starting structures about the site. Where a first round of those gave a form of the wanted sort, with an even number of electrons, a learned potential proposed more. The lowest form of that sort was taken, which needn't be the lowest in the cell. Where hops were searched, it then settled, step by step, into any lower minimum that it reaches with its charge kept, either over less than 0.2 eV or, if that minimum is no hop away, by a way no higher than its lowest hop. The film wasn't annealed about it. At +1 it's the ion Cl⁻ at the chosen O's site, or within 2.5 Å of it. At −1, r²SCAN searched for a form that traps two further electrons on metals, of which one lies within 4.2 Å of that site or of the ion. Where there is none, or the level (+1/−1) lies over the conduction edge, it's a shallow donor as far as this search shows, and any such trap is at most metastable. Its starts had the ion at or beside its site, so that form and level are for an ion that has had no time to diffuse away. Parting into a neutral vacancy and a distant ion is often lower, and is estimated apart, where both were calculated. That adds the vacancy's formation energy to that of the added ion that is its cell's lowest in r²SCAN, with no interaction or barrier. Charge 0 wasn't searched, since all three traps of one electron that we tested gave it to the band in a larger cell. A formation energy has the Fermi level at the same method's conduction edge, counts Cl from ½Cl₂ and O from ½O₂ at rest, and has Kumagai and Oba's correction for a charge's images. A level (q/q′) is the Fermi level at which those charges' lowest forms tie. Unless they say otherwise, levels are counted from the same method's conduction edge in the perfect cell, with its atoms at rest, so a positive one is in the band. The valence edge is that cell's highest filled level, and a level under it means that the holes would rather be in the band. Two charges' forms may lie at different places, and what is calculated from both then includes the energy of that move. The edges are from a 2×2×2 mesh through Γ. Electrons that spread over more than a quarter of the atoms are the band's, and give no value. Atoms' charges and spins, lengths and harmonic wavenumbers are r²SCAN's, the last with all but the defect's own atoms held. A free energy adds the ideal gases, those atoms' modes and an O₂'s spin states, less the chosen O's three modes for each O of the film that those atoms include or replace, and no other change in the film's vibrations or edges. To see whether the glass itself had relaxed, each of r²SCAN's forms was undone and relaxed, which can miss a gain. A form one hop away wasn't, and may include one. It's the end of a hop that was recorded, and others may end lower. In, Ga and Zn count as bonded to O, F or N within 2.65, 2.35 and 2.5 Å, and to Cl within 0.35 more. Two anions are bonded within 2.1 Å, or 2.3 with Cl. A metal's count of O leaves out an added O₂. Its bond to O is broken or made if it passes that length by 0.15 Å on both sides. Coordinates are in Å from the middle of the defect's anions, or from the O that has most of a lone hole, as are a form's distances to the chosen site and to other forms. The film's change leaves out any atom that is added or taken out, with its bonds.", "film's_making": "The film is modelled by 8 cubic, periodic and stoichiometric cells of 168 atoms, with no surface and no hydrogen of their own. A learned potential cooled each from a melt, at 10 K/ps from 1,900 to 700 K, in a swollen box that it then released, which left it less dense, with wider voids. r²SCAN relaxed the cells to zero pressure, though a cube keeps a shear stress of about 1 GPa, and aged them: it put a vacancy (neutral, and +2) or a proton at each O, or a hydride beside each metal atom, relaxed, undid that and relaxed again, and kept any form that was over 0.04 eV lower with no O–O or metal–metal bond. A wider search can still find lower ones. A sputtered or ALD film isn't made so, and its structure may differ.", "known_errors": "At 30 sites of ten such defects in three compositions, r²SCAN's search was repeated with up to twice the starts and other random shakes. Of their 55 forms, 51 kept their energy within 0.05 eV. The other four differed by 0.3 to 0.5 eV (20 to 35% of r²SCAN's mean gap), two each way, so a search can miss a lower form. The two that fell were among the five traps beside F or Cl, so the level (+1/−1) may well be too high, there by 0.15 eV. In cells four times as large, relaxed again in r²SCAN at the lower cutoff and with no new search, 55 formation energies moved by 0.13 eV, and 39 levels by 0.12 (root mean squares; both about 9% of that gap). Those of charged added O, of two holes and of two trapped electrons moved by up to 0.5. At the same structures, 16 r²SCAN levels differed in VASP by 0.04 eV, and 47 formation energies by 0.08 (root mean squares; 3 and 6% of that gap). At 15 sites this defect's formation energy at +1 was higher there, by 0.13 eV (9%) on average, for a reason that we haven't traced. From each method's conduction edge, 27 two-electron levels of added O, and of N, F or Cl in an O's place, lay on average 0.60 eV higher in r²SCAN than in the RPA with G₀W₀'s edge, and 0.42 higher in HSE06 (20 and 14% of G₀W₀'s gap). DD-PBE0's and HISS's differed from the RPA's by 2 and 4% of it (root mean squares).", "lab_check": "No energy or level of this defect in an amorphous film was compared with a measurement, so those and their trends with composition are unchecked. In crystals, the enthalpies of making ZnCl₂, GaCl₃ and InCl₃ from their metals' oxides and Cl₂, with O₂ given off, were compared with measured ones, at 298 K and with r²SCAN's harmonic modes. HSE06's were 0.06 eV off for each Cl (a root mean square; 25% of these small enthalpies), within our bar of 0.2 eV, r²SCAN's 28%, DD-PBE0's 24% and HISS's 9%. HSE06's changes between metals were off by 12% of the measured changes, within our bar of 50%. None has dispersion, which would lower these open crystals, so errors may cancel there. HSE06's gap of amorphous InGaZnO₄ is 21% under measured ones, and DD-PBE0's and HISS's are 8 to 9% over.", "cell": {"atoms": "In24 Ga24 Zn24 O96", "side_Å": 13.74, "film's_density_g/cm³": 4.75}, "site": "cell 7, site 148 (InGaZn), an O that was chosen at random, apart from its cell's others", "that_O_in_the_perfect_film": {"its_metals_(and_how_many_O_each_has)": "Ga at 1.83 Å (4 O), Zn at 2.00 Å (4 O), In at 2.06 Å (5 O)", "Bader_charge_e": -1.28, "electron's_potential_energy_over_the_mean_at_O_eV": -0.08, "atoms_within_3.5_Å_of_it_xyz": "O 0.00 0.00 0.00; Ga -1.72 -0.63 -0.11; Zn 1.44 -0.35 1.34; In 1.26 0.48 -1.56; O 0.47 -1.90 2.19; O -1.67 -2.44 0.46; O -2.38 -0.27 -1.82; Ga 0.11 -2.96 0.68; O 2.45 1.76 -0.37; O 1.07 -2.81 -0.86; O -0.02 -0.77 -3.15; O 1.76 1.03 2.63; O -3.28 0.02 0.63; O 3.09 -1.19 0.81"}, "cell's_gap_eV": {"r²SCAN": 1.6, "HSE06": 2.69, "DD-PBE0": 4.22, "HISS": 3.55, "HSE06, relaxed": 2.76}, "calculated_static_permittivity_in_the_correction": 8.0, "charges": [{"charge": "+1", "starting_structures": "25", "it_is": "a chloride ion", "its_anions": [{"atom": "Cl", "its_metals_(and_how_many_O_each_has)": "Ga at 2.28 Å (3 O), In at 2.55 Å (4 O), Zn at 2.72 Å (3 O)", "Bader_charge_e": -0.59}], "from_the_chosen_site_Å": 0.72, "film's_change": {"furthest_move": "Zn by 0.46 Å"}, "atoms_within_3.5_Å_xyz": "Cl 0.00 0.00 0.00; Ga -1.76 -1.41 -0.38; In 1.68 -0.13 -1.91; Zn 2.03 -1.19 1.36; O 2.75 1.13 -0.66; O 2.07 0.38 2.41; O -2.23 -0.95 -2.08; O 0.72 -2.51 1.92; O -3.21 -0.64 0.36; O -1.45 -3.12 0.21", "its_own_atoms'_wavenumbers_cm⁻¹": [276, 203, 134], "formation_energy_eV": {"r²SCAN": 1.49, "HSE06": 1.79, "DD-PBE0": 2.37, "HISS": 2.18, "HSE06, relaxed": 1.8}, "of_which_the_images'_correction_in_r²SCAN_eV": 0.14, "to_add_for_a_free_energy_eV": {"against": "1 bar of Cl₂ and 0.2 bar of O₂", "100 °C": -0.04, "250 °C": -0.06}}, {"charge": "−1", "starting_structures": "38, of which 19 shared their charge with a band, or had no bond to hold it and 1 trapped their charge on other atoms", "it_is": "a chloride ion, with two electrons trapped near it", "its_anions": [{"atom": "Cl", "its_metals_(and_how_many_O_each_has)": "In at 2.46 Å (4 O)", "Bader_charge_e": -0.68}], "trapped_electrons": {"of_the_highest_filled_level": "Ga with 3 O has 20% (and gains 0.61 e), In with 4 O has 17% (and gains 0.58 e)", "closest_of_those_metals": "Ga–In at 2.85 Å, against 3.49 in the perfect film"}, "from_the_chosen_site_Å": 3.02, "film's_change": {"furthest_move": "In by 0.49 Å"}, "atoms_within_3.5_Å_xyz": "Cl 0.00 0.00 0.00; In 2.40 0.56 0.03; In 1.29 -2.57 -1.36; O 2.81 -1.58 -0.17; O 2.33 1.41 -1.83; O 2.67 0.91 2.05", "its_own_atoms'_wavenumbers_cm⁻¹": [248, 89, 71], "trapped_electrons'_Kohn–Sham_level_from_the_conduction_edge_eV": {"r²SCAN": -0.95, "HSE06": -1.63, "DD-PBE0": -2.96, "HISS": -2.2, "HSE06, relaxed": -1.68}, "formation_energy_eV": {"r²SCAN": 2.39, "HSE06": 2.24, "DD-PBE0": 1.72, "HISS": 2.23, "HSE06, relaxed": 2.21}, "of_which_the_images'_correction_in_r²SCAN_eV": 0.19, "to_add_for_a_free_energy_eV": {"against": "1 bar of Cl₂ and 0.2 bar of O₂", "100 °C": -0.1}}], "between_the_charges'_forms_in_r²SCAN_Å": {"+1 and −1": 2.4}, "levels_from_the_conduction_edge_eV": {"(+1/−1)": {"r²SCAN": 0.45, "HSE06": 0.23, "DD-PBE0": -0.32, "HISS": 0.02, "HSE06, relaxed": 0.2}}, "stablest_of_these_charges_at_the_conduction_edge,_before_any_hop": {"r²SCAN": "+1", "HSE06": "+1", "DD-PBE0": "−1", "HISS": "+1", "HSE06, relaxed": "+1"}, "those_methods_agree_on_it": false, "formation_energy_of_this_site's_bare_vacancy,_before_any_settling_elsewhere,_by_charge_eV": {"+2": {"r²SCAN": 4.4, "HSE06": 4.57, "DD-PBE0": 5.83, "HISS": 5.44, "HSE06, relaxed": 4.62}, "0": {"r²SCAN": 3.92, "HSE06": 3.77, "DD-PBE0": 3.93, "HISS": 4.18, "HSE06, relaxed": 3.77}}, "energy_of_filling_it_from_½Cl₂,_with_electrons_at_the_conduction_edge_eV": {"from charge 0 to +1": {"r²SCAN": -2.43, "HSE06": -1.98, "DD-PBE0": -1.56, "HISS": -2.0, "HSE06, relaxed": -1.96}, "from charge +2 to +1": {"r²SCAN": -2.91, "HSE06": -2.79, "DD-PBE0": -3.46, "HISS": -3.26, "HSE06, relaxed": -2.82}}, "if_it_parts_into_that_vacancy_and_a_distant_ion": {"added_ions_compared_in_this_cell": 1, "formation_energy_of_the_lowest_at_−1_eV": {"r²SCAN": -1.96, "HSE06": -1.97, "DD-PBE0": -2.59, "HISS": -2.35, "HSE06, relaxed": -2.0}, "its_sum_with_the_neutral_vacancy's_eV": {"r²SCAN": 1.96, "HSE06": 1.8, "DD-PBE0": 1.34, "HISS": 1.83, "HSE06, relaxed": 1.76}, "that_sum_over_the_searched_form_at_−1_eV": {"r²SCAN": -0.43, "HSE06": -0.44, "DD-PBE0": -0.38, "HISS": -0.4, "HSE06, relaxed": -0.44}, "level_(+1/−1)_with_that_sum,_from_the_conduction_edge_eV": {"r²SCAN": 0.24, "HSE06": 0.01, "DD-PBE0": -0.51, "HISS": -0.17, "HSE06, relaxed": -0.02}}, "notes": ["At charge −1 the ion lies 3.0 Å from its site, so that form may be better seen as an added ion near a neutral vacancy.", "In r²SCAN, HSE06, HISS and relaxed HSE06 it's a shallow donor here, unless the ion can leave its site behind, and this form at −1 is at most metastable."], "note_on_the_runs": "A run of rough relaxations has up to four, with the time of all and the steps of the longest.", "run_times": ["rough r²SCAN relaxations of a search, in our DFT code, 28 runs (168 atoms): 196 to 2,604 s each on 4 vCPUs (AMD EPYC, Intel Xeon).", "relaxations with a learned potential, and not DFT (168 atoms): 5 s on one shared H100.", "r²SCAN relaxation and single point, in our DFT code, 2 runs (168 atoms): 551 to 1,042 s each on 8 vCPUs (Intel Xeon).", "single points in HSE06, DD-PBE0, HISS, with the search for lower states, in our DFT code, 2 runs (168 atoms): 44 to 49 s each on one H100.", "HSE06 relaxation and single point, in our DFT code, 2 runs (168 atoms): 27 to 32 s each on one H100.", "r²SCAN force constants by finite differences, in our DFT code, 3 runs (168 atoms): 261 to 688 s each on 8 vCPUs (AMD EPYC, Intel Xeon).", "the molecule Cl₂ in each method, with its modes, in our DFT code (2 atoms): 190 s on 8 vCPUs (Intel Xeon).", "the molecule O₂ in each method, in our DFT code (2 atoms): 75 s on one H200.", "rough r²SCAN relaxations of a search, in our DFT code (168 atoms): 10 s on one H200.", "r²SCAN relaxation and single point, in our DFT code (168 atoms): 15 s on one H100.", "single points in HSE06, DD-PBE0, HISS, with the search for lower states, in our DFT code (168 atoms): 43 s on one H200.", "HSE06 relaxation and single point, in our DFT code (168 atoms): 26 s on one H200.", "single points in r²SCAN, HSE06, DD-PBE0, HISS, with the search for lower states, in our DFT code (168 atoms): 132 s on one H200.", "single points in HSE06, with the search for lower states, in our DFT code (168 atoms): 40 s on one H200."]}